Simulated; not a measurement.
{"formula": "BiB3O6", "space_group": "C2", "property": "the electronic and static permittivities, Born charges and optical vibrations at Γ", "method": {"name": "the dielectric response, starting from the crystal as relaxed in HSEsol", "program": "our DFT code", "run_in": "HSEsol", "as_run": ["Our DFT code calculated the response to a field and the vibrations at Γ by perturbation theory in HSEsol, for the relaxed crystal. The force constants come from a coarser k-mesh than usual, and are corrected by the change that r²SCAN shows between the two."], "by_quantity": ["birefringence: HSEsol, of the electrons alone, at long wavelengths; in size", "refractive index: HSEsol, of the electrons alone, at long wavelengths"], "in_general": "Perturbation theory gives the electronic permittivity and, except in most magnets, the Born charges. Where it can't take the ground state's functional, another stands in. Harmonic vibrations give the ions' part. Against measurements, r²SCAN's electronic permittivity was typically 5% off (HSE06's 2%), at worst 31% high or 66% low, and the top frequency 3%. Across 120 crystals, r²SCAN's static permittivity was typically 4% off below 20, and 21% above. Our DFT code gives the electrons' response and force constants. A repeat uses VASP. Our own scripts take slopes where runs give only forces or Berry phases, impose symmetry and sum rules, find the modes, and apply Gonze and Lee's formulas."}, "notes": ["Our DFT code calculated the response to a field and the vibrations at Γ by perturbation theory in HSEsol, for the relaxed crystal. The force constants come from a coarser k-mesh than usual, and are corrected by the change that r²SCAN shows between the two."], "structure": {"cell": {"a": 6.981, "b": 5.157, "c": 6.513, "beta": 105.25}, "sites": [["Bi", "2a", 0, 0, 0], ["B", "2b", 0, 0.7301, 0.5], ["B", "4c", 0.2495, 0.5698, 0.3052], ["O", "4c", 0.0921, 0.9007, 0.6833], ["O", "4c", 0.1508, 0.5679, 0.4548], ["O", "4c", 0.2086, 0.7095, 0.1215]], "relaxed_in": "HSEsol", "starting_structure": "a measured one from the Crystallography Open Database"}, "values": {"electronic_permittivity": 3.18, "static_permittivity": 8.0, "refractive_index": 1.783, "birefringence": 0.159, "lowest_optical_vibration_at_Γ_in_cm⁻¹": 134, "highest_vibration_at_Γ_without_the_longitudinal_shift_in_cm⁻¹": 1513, "highest_vibration_at_Γ_with_the_longitudinal_shift_in_cm⁻¹": 1567}, "notes_on_the_results": {"notes": ["Electronic permittivity ε∞, with the ions held: 2.97 along b, and from 3.03 to 3.54 in the plane of a and c, with a mean of 3.18. Well below the gap and above the vibrations, the mean gives a refractive index of 1.783, and the birefringence is 0.159.", "Born charges in e, as means over directions: Bi +4.12 (principal values +3.50, +3.63 and +5.22), B1 +2.80 (principal values +2.56, +2.72 and +3.12), B2 +2.23 (principal values +0.92, +2.73 and +3.05), O1 −2.01 (principal values −2.85, −2.35 and −0.83), O2 −1.73 (principal values −2.97, −1.33 and −0.90), O3 −1.95 (principal values −3.29, −1.83 and −0.72).", "Static permittivity, with the ions free and the cell held: 5.35 along b, and from 6.59 to 12.1 in the plane of a and c, with a mean of 8.02. Of the 4.84 that the ions add to the mean, 1.35 comes from the vibration at 172 cm⁻¹ (kinetic energy 57% O, 32% Bi and 11% B) and 1.33 from that at 141 cm⁻¹ (57% O, 27% Bi and 16% B). The lowest vibration that adds 0.1 or more is at 134 cm⁻¹ (78% O and 13% Bi), and adds 0.18. The polar vibrations' mean frequency, weighted by what each adds and taken over inverse squares, is 190 cm⁻¹.", "Optical vibrations at Γ, without the longitudinal shift, run from 134 to 1513 cm⁻¹, and number 27. The lowest one's kinetic energy is 78% O and 13% Bi, and the highest one's 68% B and 32% O. With the field that a long polar wave brings, the highest frequency in any direction is 1567 cm⁻¹."]}, "run_times": {"this_calculation": ["Our DFT code, HSEsol DFPT Γ-point phonons with their ground state (10 atoms, 48 k-points): 7.6 min on 16 vCPUs (AMD EPYC).", "Our DFT code, r²SCAN DFPT Γ-point phonons with their ground state, 2 runs (10 atoms): 57 s (48 k-points) and 2.1 min (96 k-points) on 16 vCPUs (Intel Xeon).", "Our DFT code, HSEsol single point (10 atoms, 30 k-points): 14 s on 16 vCPUs (AMD EPYC).", "Our DFT code, HSEsol DFPT permittivity and Born charges with their ground state, 2 runs (10 atoms): 2.2 min (30 k-points) and 5.8 min (108 k-points) on 16 vCPUs.", "Together these used 5.0 vCPU-hours."]}}